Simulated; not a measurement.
{"formula": "Fe6Co5Ir", "space_group": "Immm", "property": "electric field gradients and quadrupole couplings", "method": {"name": "r²SCAN", "program": "dft", "known_error": "These runs use the DFT code's usual PAW data, as the ground state did."}, "notes": ["The gradients are for atoms at rest. Vzz is the tensor's principal value of largest size. A coupling is the size of eQVzz/h, for the isotope's tabulated quadrupole moment Q (Stone, IAEA, INDC(NDS)-0833, 2021). A site's number counts its element's sites in the structure's order.", "Spin–orbit coupling is left out, which can move the gradients at and beside Ir. In our tests it moved some heavy elements' by next to nothing, and Bi's in Bi₂Se₃ by over half.", "The gradients are those of the magnetic state, whose order, uneven filling of the orbitals or slight distortion can give a site a gradient or an asymmetry that the structure's symmetry forbids. Where it makes a site's atoms differ, the largest is given. An NQR line leaves out the hyperfine field of that order, which would split it.", "The remaining notes are on the crystal's structure and ground state.", "r²SCAN puts the magnetic metals Cr, Fe and Co too low in energy beside many of their compounds, so one that has been made can seem unstable, most of all where that element is among its competing phases.", "The magnetic orders were compared without spin–orbit coupling, which is strong on Ir, and can change which is lowest.", "r²SCAN can give a metal moments that are too large, or that the real one lacks, and can choose the wrong order."], "caution": "Some of these results are doubtful; see the notes after them.", "values": {"sites": {"Fe1": {"Vzz_1e21_V_per_m2": 1.69, "asymmetry": 0.55}, "Fe2": {"Vzz_1e21_V_per_m2": -1.53, "asymmetry": 0.09}, "Co1": {"Vzz_1e21_V_per_m2": 0.8, "asymmetry": 0.57, "isotope": "59Co", "quadrupole_coupling_size_MHz": 8.1, "highest_NQR_line_MHz": 1.68}, "Co2": {"Vzz_1e21_V_per_m2": 0.13, "asymmetry": 0.89, "isotope": "59Co", "quadrupole_coupling_size_MHz": 1.33, "highest_NQR_line_MHz": 0.261}, "Co3": {"Vzz_1e21_V_per_m2": 0.5, "asymmetry": 0.93, "isotope": "59Co", "quadrupole_coupling_size_MHz": 5.1, "highest_NQR_line_MHz": 0.991}, "Ir": {"Vzz_1e21_V_per_m2": 1.16, "asymmetry": 0.05, "Vzz_axis": "along a", "isotope": "191Ir", "quadrupole_coupling_size_MHz": 22.9, "highest_NQR_line_MHz": 11.4}}}, "structure": {"cell": {"a": 4.064, "b": 5.75, "c": 12.185}, "sites": [["Fe", "4g", 0, 0.2391, 0], ["Fe", "8l", 0, 0.2553, 0.3296], ["Co", "2b", 0, 0.5, 0.5], ["Co", "4i", 0, 0, 0.1675], ["Co", "4j", 0.5, 0, 0.3345], ["Ir", "2c", 0.5, 0.5, 0]], "relaxed_in": "r²SCAN", "starting_structure": "a calculated one from the Alexandria database"}, "ground_state": {"method": "r²SCAN", "program": "dft", "energy_above_hull_meV_per_atom": 8, "magnetic_order": "ferromagnetic"}, "notes_on_the_results": {"notes": ["By Löwdin's projections in the DFT code, Ir's d orbitals hold 8.19 electrons, and dxy + dx²−y² − (dxz + dyz)/2 − dz² is 0.00, with z along the axis of Vzz. These counts move charge from anions to cations, so they compare only between sites with like neighbours, and to about 0.03 electron. A positive imbalance makes Vzz more positive, but uneven p orbitals, which aren't counted, often outweigh it.", "The gradient at Ir is less sure than the known error says.", "At Fe1, Fe2, Co1, Co2 and Co3, a coarser mesh of k-points may change the gradient by up to a quarter, or by 0.04 × 10²¹ V/m² where it is small.", "Where the asymmetry is near 1, Vzz's sign and axis say little."]}, "run_times": {"this_property": ["r²SCAN single point with electric field gradients (12 atoms, 1,296 k-points, spin-polarised): 1.8 min on 16 vCPUs (Intel Xeon).", "r²SCAN single point with electric field gradients on a coarser k-mesh as a check (12 atoms, 576 k-points, spin-polarised): 4.5 min on 4 vCPUs (Intel Xeon).", "r²SCAN single point (12 atoms, 576 k-points, spin-polarised): 98 s on 16 vCPUs (Intel Xeon).", "Together these used 72 vCPU-minutes."]}}